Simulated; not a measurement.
{"formula": "Ba2ZnSc(BO3)3", "space_group": "P-1", "property": "effective masses", "method": {"name": "r²SCAN without spin–orbit coupling or phonons, as the bare bands' conductivity masses, averaged over each edge's carriers at 300 K", "program": "The DFT code and BoltzTraP2 26.3.1", "known_error": "We have no test on bands as narrow as its holes', whose masses depend strongly on the functional, and whose real carriers often hop as small polarons, while in our tests the electrons' masses of 12 semiconductors were 8% off HSE06's."}, "notes": ["A carrier's mass is the harmonic mean over directions.", "The distance to the next band is the least at one k-point, among the states within 0.1 eV of the edge.", "Coordinates of k are in the reciprocal axes of the conventional cell.", "The remaining notes are on the crystal's structure and ground state.", "The gap in r²SCAN is typically 20 to 30% too narrow, by our tests."], "caution": "Some of these results are doubtful; see the notes after them.", "values": {"electron_mass_mₑ": 0.72, "electron_masses_by_direction_mₑ": {"at 5° from a": 0.58, "at 18° from b": 0.68, "at 6° from the normal to the ab plane": 1.0}, "electron_density_of_states_mass_mₑ": 0.7, "effective_density_of_conduction_states_at_300_K_per_cm3": 1.5e+19, "conduction_bottom_at": "Γ", "distance_to_the_next_conduction_band_eV": 0.36, "hole_mass_mₑ": 13, "hole_masses_by_direction_mₑ": {"at 13° from [01−1]": 6.9, "at 27° from the normal to the bc plane": 18, "at 8° from [1−1−1]": 29}, "hole_density_of_states_mass_mₑ": 14, "effective_density_of_valence_states_at_300_K_per_cm3": 1.3e+21, "valence_top_at": "zone-boundary point k = (0.5, 0, 0)", "distance_to_the_next_valence_band_eV": 0.0}, "structure": {"cell": {"a": 6.434, "b": 8.354, "c": 9.123, "alpha": 112.25, "beta": 103.51, "gamma": 102.35}, "sites": [["Ba", "2i", 0.0511, 0.3689, 0.2645], ["Ba", "2i", 0.2411, 0.9076, 0.2971], ["Zn", "2i", 0.4047, 0.2171, 0.0263], ["Sc", "2i", 0.3172, 0.3277, 0.6549], ["B", "2i", 0.1672, 0.9683, 0.6762], ["B", "2i", 0.2763, 0.521, 0.9852], ["B", "2i", 0.4477, 0.6885, 0.62], ["O", "2i", 0.0137, 0.1767, 0.4548], ["O", "2i", 0.1426, 0.3802, 0.8277], ["O", "2i", 0.1705, 0.0058, 0.8376], ["O", "2i", 0.2776, 0.548, 0.6088], ["O", "2i", 0.3091, 0.6998, 0.0104], ["O", "2i", 0.3273, 0.0759, 0.6454], ["O", "2i", 0.3716, 0.4823, 0.1155], ["O", "2i", 0.3857, 0.1902, 0.2266], ["O", "2i", 0.4559, 0.7055, 0.4767]], "relaxed_in": "r²SCAN", "starting_structure": "a calculated one from the Open Quantum Materials Database"}, "ground_state": {"method": "r²SCAN", "program": "dft", "energy_above_hull_meV_per_atom": 0, "magnetic_order": "none"}, "notes_on_the_results": {"notes": ["HSE06 puts the valence top at zone-boundary point k = (0, 0, 0.5), so the holes' masses may differ from these."]}, "run_times": {"this_property": ["r²SCAN single point with band energies, 6 runs (32 atoms, 36 k-points): from 15 s (bands at 1 k-point) to 42 s (bands at 311 k-points) on 16 vCPUs (AMD EPYC), summing to 3.1 min.", "BoltzTraP2, band interpolation and Boltzmann transport (32 atoms, 8 bands, 568 irreducible k-points): 8 s on 4 vCPUs (Intel Xeon).", "Together these used 50 vCPU-minutes."]}}